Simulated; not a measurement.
{"subject": "A step of wet etching: the Si–Si bond of Si(OH)₃–SiH₂BH₃⁻, attacked in water by H₂O₂, as an oxidant, with 3 further water molecules", "context": "The cluster is a free molecule that stands for one site of boron-doped silicon, with no lattice to hold it. The etchant is met in peroxide baths. Clusters and etchants are crossed systematically, so this needn't be a workable etch, and one step's rate isn't a film's etch rate.", "cluster_smiles": "[BH3-][SiH2:2][Si:1](O)(O)O", "etchant_smiles": "[OH:3][OH:4]", "numbered_atoms": "1 is the centre, 2 leaves it, and 3 or an atom like it attacks, and parts from 4. Protons on N, O, S and halogens are free to move, so the names are of the starting forms.", "total_charge": -1, "method": {"search": "A learned potential (OrbMol-v2), with a correction for the solvent that we fitted to DFT, searched at random for the complexes, intermediates and saddles, with protons passing directly or by way of the other molecules. It kept only paths on which the named etchant breaks the named bond, though a water may bind the centre too, and which leave the cluster's other bonds whole. So an attack by another of the molecules, on another bond or on a capping group may be faster. Most of that search ran on a quicker network that we taught to copy the potential, which then refined the lowest. A further search sought only a 1,2-shift, in which the oxidant's O binds one end of the bond, and the other end moves on to it as the oxidant splits. All structures are closed shells, so no path by way of radicals, or of the solid's own electrons and holes, was searched.", "structures_and_vibrations": "B3LYP-D4 in PySCF, in a C-PCM continuum of water with SMD's radii (but at least 2 Å for metals), then converged the lowest candidates, followed each saddle downhill to both its ends by relaxations in short steps, and gave the vibrations, by differences of its forces. Its basis is def2-SVP on H to F, and def2-TZVP on heavier atoms without the main groups' f functions, with diffuse functions on N, chalcogens and halogens. Every structure, vibration and energy here is from DFT or beyond. ", "energies": "Final energies are single points by PySCF, in the def2-TZVPD basis with density fitting, in SMD's continuum of water at 25 °C, with SMD18's radii for Br and I and at least 2 Å for each metal. Elements past Kr have def2's scalar-relativistic core potentials, and there is no other relativity, no spin–orbit coupling and no counterpoise correction. The second continuum is C-PCM, with 1.2 times the van der Waals radii (1.32 Å for H, and at least 2.4 Å for metals) and no surface tensions. The values in a vacuum are on the same structures. There most ions with two or more negative charges don't bind their last electrons, which only the basis holds in. CCSD(T) is a composite estimate of its basis limit in a vacuum, with ωB97M-V's solvation energy added: Hartree–Fock in quadruple zeta, MP2's correlation extrapolated from triple and quadruple zeta (both by PySCF), and Psi4's DLPNO-CCSD(T) less its local MP2 in triple zeta, with its normal cut-offs, but for a tight one on pairs and looser ones on triples. The bases are jun-cc-pV(n+d)Z for H, B to F and Al to Cl, cc-pwCVnZ for the d block, and aug-cc-pwCVnZ less its highest diffuse shell for the heavier p block, with core potentials from Cu on. The d block's outer cores and the heavier p block's d shells are correlated, and other cores are frozen. On 14 small reactions of ours, the local approximation was 0.014 eV (0.6% of their mean size) from canonical CCSD(T) on average, and at most 0.04 eV (3%), and bound every complex a little too weakly.", "charges_and_bond_orders": "Charges, Wiberg's bond orders (both in intrinsic atomic orbitals) and frontier levels are ωB97M-V's in SMD. Atoms are numbered by their lines in that point's own structure, and angles are in degrees.", "free_energies": "A free energy adds to each method's energy the zero-point and thermal terms of a rigid rotor and harmonic oscillator, with Grimme's free-rotor entropy for soft modes, at 1 mol/L. Each state is the lowest arrangement that was found for it, with no symmetry number or entropy of conformers, so values are for one bond. Changes of conformer and of hydrogen bonds, the moves of protons away from an intermediate's centre or within the reactants' and products' complexes, and a metal's uptake of water are all taken to be fast.", "barriers_and_rates": "The barrier is the largest rise in free energy along the path, from the separate reactants, their complex, or any intermediate that is reached before that rise's top. B3LYP-D4, with estimated thermal terms, judges which minima off the path are so reached. But where such a minimum seemed deep enough to raise the barrier, and its way in lay within about 30 kJ/mol of that top, ωB97M-V at 25 °C settles it for all methods. Every method's barrier is along the path that is lowest by ωB97M-V, which needn't be its own lowest. Rates are Eyring's, with no tunnelling or recrossing. The continuum is that of pure water at 25 °C at every temperature, which is a rough stand-in for a hot or concentrated bath, and its own entropy is counted in the energy. Bringing molecules together costs a gas's entropy here, so a barrier from the separate reactants probably grows too fast with temperature, by roughly 15 kJ/mol in 100 K, and these rates give no reliable activation energy."}, "known_errors": "These calculations missed their check against measurements, in every method. On 31 measured rates of molecules in water, ωB97M-V's barriers are 13 kJ/mol (17%) off on average, which is over a hundredfold in rate. It orders 49 of 53 clearly different pairs of molecules' rates rightly, but its differences are about as far off as the measured ones are large. Against 19 etch rates of Si, Ge and their compounds, each taken as one site's barrier, it's 27 kJ/mol (30%) off, and orders only 16 of 21 clear pairs rightly, so it doesn't predict selectivities. Its 22 activation energies are 30 kJ/mol (51%) too low on average. No molecule tested an oxidation, fluoride's attack on Si, or any bond of Si or Ge but Si–O, and nothing tested HfO₂, ZrO₂, a low-k film or any III–V compound but AlN. For Si–Si and Si–H bonds, ωB97M-V's barriers are 4 kJ/mol (5%) off on average against five etch rates of silicon, in baths with no oxidant. In our oxidations by peroxides, ωB97M-V is on average 14 kJ/mol (about 12% of the barrier) above CCSD(T) at 100 highest saddles whose O–O is over 1.7 Å, by up to 49, but on average level with it at 292 shorter ones. So a barrier with a long O–O is probably too high, and its choice between two mechanisms with unlike O–O lengths is unreliable. The products' complex is the lowest oxidised form that was found, which may lie further steps beyond the last saddle. In our own tests, three new searches in place of the one, with an earlier and less thorough way of following them up, moved 102 barriers by 4 kJ/mol (6%) on average, 13 of them by over 10, and by at most 26. Converging and vibrating the structures again in a triple-zeta basis on every atom moved 21 smaller cases' barriers by 1.2 kJ/mol (1.4%) on average, and by at most 4. The forces leave out the grid's response. Adding it, on a finer grid, moved 34 structures' free energies by 0.3 kJ/mol on average (0.4% of a typical barrier), and by at most 3.", "separate_reactants": {"about": "The zero of every level is the cluster alone at 1 mol/L, and the etchant together with its waters at 1 mol/L, each in the continuum.", "cluster": {"centre": "Si3", "centre's_charge": 1.52, "centre's_neighbours": [{"atoms": "Si3–Si2", "group": "SiH₂(B), which leaves", "length_ang": 2.339, "bond_order": 0.91, "charge": 0.23}, {"atoms": "Si3–O4", "group": "OH", "length_ang": 1.67, "bond_order": 0.71, "charge": -0.93, "hydrogen_bonds_accepted": 0, "angle_from_the_leaving_atom": 111}, {"atoms": "Si3–O5", "group": "OH", "length_ang": 1.66, "bond_order": 0.73, "charge": -0.92, "hydrogen_bonds_accepted": 0, "angle_from_the_leaving_atom": 120}, {"atoms": "Si3–O6", "group": "OH", "length_ang": 1.666, "bond_order": 0.72, "charge": -0.92, "hydrogen_bonds_accepted": 0, "angle_from_the_leaving_atom": 112}], "highest_filled_eV": -8.521, "lowest_empty_eV": 0.82}, "etchant_with_its_waters": {"molecules": "H₂O₂ + 3 H₂O", "highest_filled_eV": -10.452}}, "mechanism": "oxidation in one step", "lowest_path_found": [{"point": "the reactants' complex", "molecules": "BSi₂H₈O₃⁻ + H₂O₂ + 3 H₂O", "free_energy_at_25_C_kJ_per_mol": {"ωB97M-V": 21.7, "PBE0-D3(BJ)": 13.2, "r²SCAN-D4": 10.8, "LC-ωPBE-D3(BJ)": 25.0, "ωB97M-V in C-PCM": 15.7}, "energy_without_thermal_terms_by_ωB97M-V_kJ_per_mol": -49.9, "centre": "Si3", "centre's_charge": 1.49, "centre's_neighbours": [{"atoms": "Si3–Si2", "group": "SiH₂(B), which leaves", "length_ang": 2.349, "bond_order": 0.91, "charge": 0.24}, {"atoms": "Si3–O4", "group": "OH", "length_ang": 1.66, "bond_order": 0.74, "charge": -0.91, "hydrogen_bonds_accepted": 0, "angle_from_the_leaving_atom": 117}, {"atoms": "Si3–O5", "group": "OH", "length_ang": 1.666, "bond_order": 0.72, "charge": -0.91, "hydrogen_bonds_accepted": 1, "angle_from_the_leaving_atom": 113}, {"atoms": "Si3–O6", "group": "OH", "length_ang": 1.671, "bond_order": 0.71, "charge": -0.91, "hydrogen_bonds_accepted": 1, "angle_from_the_leaving_atom": 113}]}, {"point": "saddle 1", "what": "Between the two ends of its descents, Si2–O7 forms, Si3–O7 forms, Si3–Si2 breaks, O7–O8 breaks, H20 moves from O7 to O11, H25 moves from O10 to O8 and H26 moves from O11 to O10.", "unstable_mode_per_cm": "449i", "that_mode_mostly_changes": ["O7–O8", "Si2–O7"], "free_energy_at_25_C_kJ_per_mol": {"ωB97M-V": 124.4, "PBE0-D3(BJ)": 107.7, "r²SCAN-D4": 71.1, "LC-ωPBE-D3(BJ)": 142.0, "ωB97M-V in C-PCM": 130.2}, "energy_without_thermal_terms_by_ωB97M-V_kJ_per_mol": 52.2, "centre": "Si3", "centre's_charge": 1.54, "centre's_neighbours": [{"atoms": "Si3–Si2", "group": "SiH₂(B), which leaves", "length_ang": 2.432, "bond_order": 0.73, "charge": 0.24}, {"atoms": "Si3–O4", "group": "OH", "length_ang": 1.686, "bond_order": 0.7, "charge": -0.93, "hydrogen_bonds_accepted": 0, "angle_from_the_leaving_atom": 132}, {"atoms": "Si3–O5", "group": "OH", "length_ang": 1.713, "bond_order": 0.63, "charge": -0.9, "hydrogen_bonds_accepted": 1, "angle_from_the_leaving_atom": 117}, {"atoms": "Si3–O6", "group": "OH", "length_ang": 1.737, "bond_order": 0.6, "charge": -0.95, "hydrogen_bonds_accepted": 0, "angle_from_the_leaving_atom": 90}, {"atoms": "Si3–O7", "group": "O(O)", "length_ang": 1.799, "bond_order": 0.52, "charge": -0.53, "hydrogen_bonds_accepted": 1, "angle_from_the_leaving_atom": 79}], "other_changing_bonds": [{"atoms": "Si2–O7", "length_ang": 2.738, "bond_order": 0.12}, {"atoms": "O7–O8", "length_ang": 1.629, "bond_order": 0.81}, {"atoms": "O7–H20", "length_ang": 1.516, "bond_order": 0.19}, {"atoms": "O11–H20", "length_ang": 1.042, "bond_order": 0.64}]}, {"point": "the products' complex", "molecules": "BSi₂H₈O₄⁻ + 4 H₂O", "free_energy_at_25_C_kJ_per_mol": {"ωB97M-V": -533.8, "PBE0-D3(BJ)": -514.5, "r²SCAN-D4": -529.2, "LC-ωPBE-D3(BJ)": -522.3, "ωB97M-V in C-PCM": -540.2}, "energy_without_thermal_terms_by_ωB97M-V_kJ_per_mol": -602.8, "centre": "Si3", "centre's_charge": 1.92, "centre's_neighbours": [{"atoms": "Si3–Si2", "group": "SiH₂(B)(O), which leaves", "length_ang": 3.093, "bond_order": 0, "charge": 0.92}, {"atoms": "Si3–O4", "group": "OH", "length_ang": 1.628, "bond_order": 0.78, "charge": -0.94, "hydrogen_bonds_accepted": 0}, {"atoms": "Si3–O5", "group": "OH", "length_ang": 1.644, "bond_order": 0.74, "charge": -0.91, "hydrogen_bonds_accepted": 0}, {"atoms": "Si3–O6", "group": "OH", "length_ang": 1.633, "bond_order": 0.77, "charge": -0.95, "hydrogen_bonds_accepted": 0}, {"atoms": "Si3–O8", "group": "O(Si)", "length_ang": 1.639, "bond_order": 0.71, "charge": -1.01, "hydrogen_bonds_accepted": 1}]}], "barrier": {"at_25_C_kJ_per_mol": {"ωB97M-V": 124.4, "PBE0-D3(BJ)": 107.7, "r²SCAN-D4": 71.1, "LC-ωPBE-D3(BJ)": 142.0, "ωB97M-V in C-PCM": 130.2}, "range_over_the_methods_kJ_per_mol": 70.9, "that_range_as_percent_of_ωB97M-V's_barrier": 57, "by_ωB97M-V_it_runs": "from the separate reactants to saddle 1", "its_parts_by_ωB97M-V_kJ_per_mol": {"energy_in_a_vacuum": -10.9, "the_continuum": 63.1, "zero_point_energy": 10.7, "thermal_enthalpy": -7.6, "minus_T_times_entropy": 69.1}, "the_same_rise_by_the_structures'_B3LYP-D4_kJ_per_mol": 107.9}, "rates": [{"celsius": 25, "barrier_by_ωB97M-V_kJ_per_mol": 124.4, "log10_of_the_rate_per_second_with_1_mol_per_L_of_etchant": {"ωB97M-V": -9.0, "PBE0-D3(BJ)": -6.1, "r²SCAN-D4": 0.3, "LC-ωPBE-D3(BJ)": -12.1, "ωB97M-V in C-PCM": -10.0}, "log10_of_the_dilute_rate_constant_from_the_separate_reactants_by_ωB97M-V_L_per_mol_s": -9.0}, {"celsius": 80, "barrier_by_ωB97M-V_kJ_per_mol": 137.2, "log10_of_the_rate_per_second_with_1_mol_per_L_of_etchant": {"ωB97M-V": -7.4, "PBE0-D3(BJ)": -5.0, "r²SCAN-D4": 0.4, "LC-ωPBE-D3(BJ)": -10.0, "ωB97M-V in C-PCM": -8.3}}], "another_path": {"mechanism": "oxidation in several steps", "points": ["the reactants' complex", {"point": "saddle 2", "what": "Between the two ends of its descents, Si3–O7 forms, H23 moves from O10 to O9 and H25 moves from O7 to O10.", "unstable_mode_per_cm": "588i", "that_mode_mostly_changes": ["O9–H23", "O10–H23"], "free_energy_at_25_C_kJ_per_mol": {"ωB97M-V": 98.3, "PBE0-D3(BJ)": 89.5, "r²SCAN-D4": 74.3, "LC-ωPBE-D3(BJ)": 98.7, "ωB97M-V in C-PCM": 100.1}, "energy_without_thermal_terms_by_ωB97M-V_kJ_per_mol": 37.8, "centre": "Si3", "centre's_charge": 1.48, "centre's_neighbours": [{"atoms": "Si3–Si2", "group": "SiH₂(B), which leaves", "length_ang": 2.362, "bond_order": 0.87, "charge": 0.21}, {"atoms": "Si3–O4", "group": "OH", "length_ang": 1.697, "bond_order": 0.69, "charge": -0.93, "hydrogen_bonds_accepted": 0, "angle_from_the_leaving_atom": 122}, {"atoms": "Si3–O5", "group": "OH", "length_ang": 1.716, "bond_order": 0.63, "charge": -0.87, "hydrogen_bonds_accepted": 1, "angle_from_the_leaving_atom": 124}, {"atoms": "Si3–O6", "group": "OH", "length_ang": 1.756, "bond_order": 0.57, "charge": -0.97, "hydrogen_bonds_accepted": 0, "angle_from_the_leaving_atom": 95}, {"atoms": "Si3–O7", "group": "O(O)", "length_ang": 1.917, "bond_order": 0.42, "charge": -0.52, "hydrogen_bonds_accepted": 1, "angle_from_the_leaving_atom": 88}], "other_changing_bonds": [{"atoms": "O7–H25", "length_ang": 1.473, "bond_order": 0.21}, {"atoms": "O9–H23", "length_ang": 1.219, "bond_order": 0.41}, {"atoms": "O10–H23", "length_ang": 1.197, "bond_order": 0.43}, {"atoms": "O10–H25", "length_ang": 1.045, "bond_order": 0.62}]}, {"point": "intermediate 1", "what": "an adduct", "molecules": "BSi₂H₉O₅²⁻ + H₃O⁺ + 2 H₂O", "free_energy_at_25_C_kJ_per_mol": {"ωB97M-V": 97.5, "PBE0-D3(BJ)": 90.5, "r²SCAN-D4": 76.2, "LC-ωPBE-D3(BJ)": 99.8, "ωB97M-V in C-PCM": 100.4}, "energy_without_thermal_terms_by_ωB97M-V_kJ_per_mol": 26.5, "centre": "Si3", "centre's_charge": 1.47, "centre's_neighbours": [{"atoms": "Si3–Si2", "group": "SiH₂(B), which leaves", "length_ang": 2.372, "bond_order": 0.86, "charge": 0.22}, {"atoms": "Si3–O4", "group": "OH", "length_ang": 1.703, "bond_order": 0.67, "charge": -0.91, "hydrogen_bonds_accepted": 0, "angle_from_the_leaving_atom": 133}, {"atoms": "Si3–O5", "group": "OH", "length_ang": 1.768, "bond_order": 0.58, "charge": -0.96, "hydrogen_bonds_accepted": 0, "angle_from_the_leaving_atom": 93}, {"atoms": "Si3–O6", "group": "OH", "length_ang": 1.734, "bond_order": 0.59, "charge": -0.86, "hydrogen_bonds_accepted": 1, "angle_from_the_leaving_atom": 115}, {"atoms": "Si3–O7", "group": "O(O)", "length_ang": 1.844, "bond_order": 0.48, "charge": -0.54, "hydrogen_bonds_accepted": 1, "angle_from_the_leaving_atom": 88}]}, {"point": "saddle 3", "what": "Between the two ends of its descents, Si2–O8 forms, Si3–Si2 breaks, O7–O8 breaks, H21 moves from O10 to O7 and H24 moves from O9 to O10.", "unstable_mode_per_cm": "445i", "that_mode_mostly_changes": ["O7–O8", "Si2–O8"], "free_energy_at_25_C_kJ_per_mol": {"ωB97M-V": 125.2, "PBE0-D3(BJ)": 108.9, "r²SCAN-D4": 71.9, "LC-ωPBE-D3(BJ)": 142.8, "ωB97M-V in C-PCM": 130.4}, "energy_without_thermal_terms_by_ωB97M-V_kJ_per_mol": 59.5, "centre": "Si3", "centre's_charge": 1.55, "centre's_neighbours": [{"atoms": "Si3–Si2", "group": "SiH₂(B), which leaves", "length_ang": 2.43, "bond_order": 0.71, "charge": 0.26}, {"atoms": "Si3–O4", "group": "OH", "length_ang": 1.746, "bond_order": 0.59, "charge": -0.95, "hydrogen_bonds_accepted": 0, "angle_from_the_leaving_atom": 93}, {"atoms": "Si3–O5", "group": "OH", "length_ang": 1.691, "bond_order": 0.69, "charge": -0.93, "hydrogen_bonds_accepted": 0, "angle_from_the_leaving_atom": 129}, {"atoms": "Si3–O6", "group": "OH", "length_ang": 1.727, "bond_order": 0.59, "charge": -0.86, "hydrogen_bonds_accepted": 1, "angle_from_the_leaving_atom": 119}, {"atoms": "Si3–O8", "group": "O(O)", "length_ang": 1.742, "bond_order": 0.6, "charge": -0.59, "hydrogen_bonds_accepted": 0, "angle_from_the_leaving_atom": 75}], "other_changing_bonds": [{"atoms": "Si2–O8", "length_ang": 2.605, "bond_order": 0.15}, {"atoms": "O7–O8", "length_ang": 1.644, "bond_order": 0.78}, {"atoms": "O9–H24", "length_ang": 1.086, "bond_order": 0.56}, {"atoms": "O10–H24", "length_ang": 1.392, "bond_order": 0.28}]}, "the products' complex"], "barrier_at_25_C_kJ_per_mol": {"ωB97M-V": 125.2, "PBE0-D3(BJ)": 108.9, "r²SCAN-D4": 76.2, "LC-ωPBE-D3(BJ)": 142.8, "ωB97M-V in C-PCM": 130.4}}, "rival_saddles": [{"between_the_same_states_as": "saddle 1", "point": "saddle 4", "what": "Between the two ends of its descents, Si2–O7 forms, Si3–O7 forms, Si3–Si2 breaks, O7–O8 breaks, H17 moves from O4 to O10 and H25 moves from O10 to O8.", "unstable_mode_per_cm": "544i", "that_mode_mostly_changes": ["O7–O8", "Si3–O7", "Si2–O7"], "free_energy_at_25_C_kJ_per_mol": {"ωB97M-V": 128.7, "PBE0-D3(BJ)": 109.1, "r²SCAN-D4": 65.2, "LC-ωPBE-D3(BJ)": 153.1, "ωB97M-V in C-PCM": 125.3}, "energy_without_thermal_terms_by_ωB97M-V_kJ_per_mol": 65.0, "centre": "Si3", "centre's_charge": 1.54, "centre's_neighbours": [{"atoms": "Si3–Si2", "group": "SiH₂(B), which leaves", "length_ang": 2.45, "bond_order": 0.69, "charge": 0.3}, {"atoms": "Si3–O4", "group": "OH", "length_ang": 1.649, "bond_order": 0.76, "charge": -0.93, "hydrogen_bonds_accepted": 0, "angle_from_the_leaving_atom": 125}, {"atoms": "Si3–O5", "group": "OH", "length_ang": 1.707, "bond_order": 0.63, "charge": -0.93, "hydrogen_bonds_accepted": 0, "angle_from_the_leaving_atom": 90}, {"atoms": "Si3–O6", "group": "OH", "length_ang": 1.689, "bond_order": 0.66, "charge": -0.88, "hydrogen_bonds_accepted": 1, "angle_from_the_leaving_atom": 119}, {"atoms": "Si3–O7", "group": "OH(O)", "length_ang": 1.973, "bond_order": 0.38, "charge": -0.44, "hydrogen_bonds_accepted": 0, "angle_from_the_leaving_atom": 76}], "other_changing_bonds": [{"atoms": "Si2–O7", "length_ang": 2.739, "bond_order": 0.12}, {"atoms": "O7–O8", "length_ang": 1.686, "bond_order": 0.74}]}], "net_reaction": {"about": "That bond's reaction with the neutral reagent, between separate molecules in the continuum with no explicit water, each at 1 mol/L but for water, which is pure. The path's own products may differ from these, as by taking up water. Against eight measured equilibria, ωB97M-V's net reactions are 28 kJ/mol (109%) too favourable for the four in which HF replaces a borate's OH, and 6 (47%) off on average for the rest.", "smiles": "OO + [BH3-][SiH2][Si](O)(O)O >> O + [BH3-][SiH2]O[Si](O)(O)O", "free_energy_at_25_C_kJ_per_mol": {"ωB97M-V": -546.3, "PBE0-D3(BJ)": -521.7, "r²SCAN-D4": -536.4, "LC-ωPBE-D3(BJ)": -536.5, "CCSD(T)": -555.6, "ωB97M-V in C-PCM": -550.5}, "energy_without_thermal_terms_by_ωB97M-V_kJ_per_mol": -567.5}, "other_saddles_or_held_points": {"about": "These are the structures' own B3LYP-D4 energies, with no thermal terms, above the reactants' complex. None is on the paths above.", "list": [{"between": ["the products' complex", "a side reaction's product"], "is_a_saddle": true, "energy_kJ_per_mol": 85.3, "changing_bonds_ang": ["Si–Si 2.44", "Si–O 2.65", "Si–O 1.90", "O–H 1.03", "O–O 1.71", "O–H 1.54"]}, {"between": ["intermediate 1", "an adduct"], "is_a_saddle": true, "energy_kJ_per_mol": 91.9, "changing_bonds_ang": ["O–H 1.15", "O–H 1.28"]}, {"between": ["the reactants' complex", "an adduct"], "is_a_saddle": true, "energy_kJ_per_mol": 98.2, "changing_bonds_ang": ["O–H 1.21", "O–H 1.02", "O–H 1.20"]}]}, "starts_in_the_search": 14452, "doubts": ["Some of these results are doubtful; see the notes after them."], "series": ["Si(OH)₃ bound to a substituted Si, in which what changes is the group that leaves", "Si(OH)₃–SiH₂BH₃⁻ with each etchant"], "structures_ang": {"the separate cluster": ["B 0.891 0.450 2.001", "Si -0.408 1.034 0.567", "Si -0.320 -0.442 -1.246", "O -0.747 -1.983 -0.768", "O -1.241 -0.161 -2.598", "O 1.186 -0.469 -1.957", "H 0.591 -0.702 2.337", "H 0.841 1.210 2.975", "H 2.025 0.461 1.505", "H -1.867 1.064 0.937", "H -0.184 2.386 -0.051", "H -0.516 -2.241 0.138", "H -2.201 -0.127 -2.479", "H 1.950 -0.481 -1.361"], "the reactants' complex": ["B 1.893 0.311 -2.289", "Si 2.408 -0.838 -0.703", "Si 0.899 -1.010 1.090", "O 1.406 -1.879 2.411", "O 0.566 0.456 1.807", "O -0.553 -1.704 0.642", "O -1.829 0.164 3.052", "O -2.551 -0.320 1.899", "O 0.095 2.364 -0.007", "O -2.460 1.375 -0.276", "O -1.420 -0.754 -1.723", "H 1.695 1.479 -1.935", "H 2.837 0.294 -3.085", "H 0.891 -0.141 -2.852", "H 2.680 -2.280 -1.032", "H 3.667 -0.409 -0.002", "H 1.641 -2.808 2.267", "H 0.438 1.218 1.173", "H -0.878 -1.448 -0.267", "H -0.941 0.413 2.672", "H -1.933 -0.994 1.506", "H -2.594 0.869 0.561", "H 0.599 2.044 -0.781", "H -3.281 1.867 -0.432", "H -0.843 2.117 -0.188", "H -1.835 0.058 -1.352", "H -0.597 -0.445 -2.153"], "saddle 1": ["B -2.645 -1.704 -0.770", "Si -1.484 -0.261 -1.605", "Si -0.834 1.304 0.140", "O -0.678 2.982 0.138", "O -0.236 0.624 1.594", "O -2.496 1.438 0.629", "O 0.733 1.073 -0.711", "O 1.992 1.965 -0.190", "O 0.291 -2.028 1.272", "O 3.802 0.167 0.771", "O 1.955 -1.151 -0.459", "H -1.931 -2.521 -0.171", "H -3.434 -1.184 0.031", "H -3.275 -2.294 -1.655", "H -2.211 0.660 -2.551", "H -0.368 -0.783 -2.463", "H 0.239 3.244 -0.043", "H -0.869 0.714 2.321", "H -2.961 0.587 0.573", "H 1.428 -0.273 -0.652", "H 2.310 2.272 -1.057", "H -0.502 -2.330 0.785", "H 0.069 -1.091 1.518", "H 3.763 0.099 1.738", "H 3.233 0.945 0.535", "H 2.762 -0.812 0.062", "H 1.350 -1.639 0.219"], "the products' complex": ["B 1.509 -0.453 -2.789", "Si 0.023 -1.290 -1.758", "Si -0.950 1.413 -0.611", "O -2.419 1.819 -0.038", "O -0.923 2.041 -2.130", "O 0.198 2.053 0.358", "O -1.098 -1.231 1.859", "O -0.747 -0.212 -0.668", "O 2.447 0.618 0.525", "O 1.647 -1.389 2.219", "O -2.779 0.893 2.489", "H 2.469 -0.192 -2.054", "H 1.112 0.585 -3.338", "H 1.868 -1.259 -3.655", "H -1.109 -1.835 -2.580", "H 0.380 -2.438 -0.862", "H -2.606 1.560 0.902", "H -0.205 1.717 -2.703", "H 1.057 1.549 0.437", "H -1.537 -2.096 1.855", "H -1.027 -0.966 0.910", "H 0.661 -1.366 2.182", "H 2.200 -0.138 1.114", "H 1.871 -1.169 3.135", "H 2.513 0.237 -0.372", "H -2.356 1.450 3.159", "H -2.199 0.099 2.413"], "saddle 2": ["B 0.903 -1.733 -1.837", "Si 1.552 0.138 -1.338", "Si -0.114 1.658 -0.637", "O 0.193 3.319 -0.472", "O -1.645 1.181 -0.025", "O -0.813 1.847 -2.237", "O 0.495 1.375 1.159", "O -0.367 1.950 2.202", "O -0.031 -2.473 1.135", "O 1.224 -0.758 2.280", "O -2.329 -1.254 0.931", "H 1.335 -2.554 -1.012", "H 1.353 -2.058 -2.941", "H -0.330 -1.772 -1.861", "H 2.695 0.151 -0.357", "H 2.150 0.886 -2.505", "H 0.630 3.540 0.363", "H -2.366 1.382 -0.640", "H -0.189 2.191 -2.891", "H -2.923 -1.635 0.266", "H -1.251 1.744 1.834", "H -2.074 -0.363 0.573", "H 0.607 -1.633 1.746", "H 0.944 -0.695 3.208", "H 0.935 0.129 1.809", "H 0.366 -2.498 0.227", "H -0.951 -2.067 1.022"], "intermediate 1": ["B 0.625 2.740 0.204", "Si -0.427 1.289 1.161", "Si -1.568 -0.036 -0.441", "O -3.195 -0.514 -0.593", "O -1.860 1.341 -1.509", "O -0.551 -0.856 -1.582", "O -1.394 -1.462 0.716", "O -2.034 -2.722 0.273", "O 3.068 0.471 -0.244", "O 1.715 -1.667 -0.767", "O 0.879 -2.552 1.475", "H 1.301 2.245 -0.711", "H 1.353 3.374 0.974", "H -0.192 3.500 -0.334", "H -1.491 1.842 2.076", "H 0.366 0.413 2.092", "H -3.694 0.017 -1.229", "H -1.208 2.049 -1.386", "H -0.470 -0.361 -2.411", "H 1.278 -2.069 2.215", "H -2.856 -2.361 -0.120", "H 3.386 0.457 0.673", "H 2.413 1.208 -0.276", "H 2.270 -0.830 -0.571", "H 0.802 -1.340 -1.141", "H -0.002 -2.101 1.305", "H 1.485 -2.076 0.151"], "saddle 3": ["B -0.293 2.331 0.685", "Si 1.420 1.244 0.613", "Si 1.357 -0.323 -1.244", "O 1.810 0.903 -2.403", "O 2.516 -1.470 -1.694", "O -0.132 -0.594 -2.075", "O 0.158 -2.738 -0.097", "O 0.791 -1.237 0.126", "O -2.151 0.022 -0.639", "O -2.112 -1.827 1.005", "O -1.241 -0.223 3.053", "H -1.223 1.647 1.146", "H -0.597 2.687 -0.457", "H -0.153 3.315 1.418", "H 1.834 0.637 1.923", "H 2.630 2.079 0.265", "H 2.607 1.396 -2.162", "H 3.009 -1.217 -2.487", "H -0.173 -0.193 -2.957", "H -0.107 -2.668 -1.032", "H -1.290 -2.284 0.668", "H -1.370 -0.221 -1.272", "H -1.835 0.808 -0.125", "H -2.196 -0.790 0.081", "H -1.819 -1.351 1.823", "H -0.359 -0.483 3.362", "H -1.081 0.549 2.476"], "saddle 4": ["B 0.334 0.393 3.326", "Si 1.010 -0.906 1.932", "Si 1.129 0.424 -0.122", "O 2.058 0.054 -1.434", "O 2.285 1.454 0.598", "O -0.085 1.555 -0.432", "O -0.166 -1.004 -0.540", "O -1.115 -1.370 -1.884", "O -2.215 1.145 -2.035", "O 1.118 -1.703 -3.338", "O -2.208 -0.641 1.097", "H -0.873 0.595 3.139", "H 0.954 1.457 3.223", "H 0.509 -0.110 4.440", "H 0.288 -2.214 1.854", "H 2.453 -1.315 1.977", "H 1.726 -0.582 -2.110", "H 2.037 1.754 1.487", "H 0.187 2.471 -0.274", "H -0.948 -0.917 0.099", "H -1.540 -0.484 -2.033", "H -2.077 1.592 -2.884", "H -1.457 1.429 -1.466", "H 1.055 -1.282 -4.208", "H 0.212 -1.624 -2.942", "H -2.802 -0.013 0.655", "H -1.869 -0.157 1.877"]}, "notes_on_the_results": {"doubts": ["By r²SCAN-D4 and ωB97M-V in C-PCM, saddle 4 is lower than saddle 1, so their own lowest path would cross that one."]}, "run_times": ["search by a learned potential (OrbMol-v2) plus a model of solvation, 3 runs (27 atoms): 335 to 866 s each on 32 vCPUs (AMD EPYC, Intel Xeon).", "convergence of saddles, with the descents to their ends, by B3LYP-D4 in C-PCM water, in PySCF, 9 runs (27 atoms): 546 to 1,833 s each on 8 vCPUs (AMD EPYC, Intel Xeon).", "relaxation of the lowest candidates by B3LYP-D4 in C-PCM water, in PySCF, 4 runs (27 atoms): 423 to 557 s each on 8 vCPUs (AMD EPYC).", "vibrations by B3LYP-D4 in C-PCM water, in PySCF, 8 runs (15 to 27 atoms): 180 to 1,114 s each on 16 vCPUs (AMD EPYC, Intel Xeon).", "def2-TZVPD single points in PySCF, in four functionals in SMD water, and in ωB97M-V also in C-PCM and a vacuum, 13 runs (3 to 27 atoms): 18 to 1,242 s each on 4 vCPUs (AMD EPYC, Intel Xeon).", "search by a learned potential (OrbMol-v2) plus a model of solvation, 5 runs (13 to 27 atoms): 103 to 585 s each on 16 vCPUs (AMD EPYC, Intel Xeon).", "relaxation of the lowest candidates by B3LYP-D4 in C-PCM water, in PySCF, 5 runs (3 to 15 atoms): 17 to 178 s each on 4 vCPUs (AMD EPYC, Intel Xeon).", "vibrations by B3LYP-D4 in C-PCM water, in PySCF, 4 runs (3 to 14 atoms): 7 to 598 s each on 4 vCPUs (AMD EPYC, Intel Xeon).", "search by a learned potential (OrbMol-v2) plus a model of solvation, 2 runs (3 to 4 atoms): 10 to 60 s each on 4 vCPUs (AMD EPYC)."]}